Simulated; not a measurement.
{"formula": "Li5TlO4", "space_group": "P4_2/nmc", "property": "point defect", "of": {"defect": "interstitial O"}, "method": {"name": "r²SCAN supercell at one k-point, searched from several starting structures in PBEsol, relaxed in VASP, given its energies by single points in our DFT code, corrected for its size, and set against HSE06's band edges", "program": "VASP 6.6.1 for the supercells' structures, with our DFT code for their energies, our DFT code for the band edges and the permittivity, and pydefect 0.10.1 for the correction", "known_error": "This sort of defect wasn't checked systematically, but donors' levels deeper than 0.1 eV were 0.4 eV from measured ones on average, and anion vacancies' 0.6 eV; formation energies were 0.5 eV off for Schottky and Frenkel pairs, nearly all in halides, and a like calculation of neutral oxygen vacancies was 0.8 eV off. All those tests but the oxygen vacancies' had VASP's energies for the supercells, and not our DFT code's. The cells weren't relaxed again in our DFT code, which would usually change the energies only slightly. A capture's relaxation and emission peak are more sensitive to that."}, "notes": ["Charges from +2 to −2 were calculated, in a supercell of 160 atoms whose images lie 9.4 Å apart. There, at one mean-value k-point, away from Γ, VASP relaxed 17 defect structures with PBEsol, and then, with r²SCAN, the best at each charge that the defect held. A relaxation stops, often at its first step in the second functional, once it is predicted to gain under 4 meV more in the first or 8 meV in the second, and that gain is counted. One that runs out of steps may have up to 50 meV left. The size correction (after Kumagai and Oba) uses a static permittivity of 9.1 to 12.4 by axis.", "O₂ is taken as no richer than at 1000 K and 1 bar, and all else is at 0 K.", "Each charge's spin was chosen at a k-point that splits degenerate levels, and in PBEsol unless another came close there, so a higher one may be the true one. Only its likeliest places were calculated, so a lower one may have been missed. Only the nearest neighbours are listed, so longer bonds may be left out. In such a compound of Tl, HSE06's gap may be too wide as well as too narrow, and the levels' depths err with it. The edges' error also passes into the formation energies of charged states, and of those with a shallow or localised carrier.", "The remaining notes are on the crystal's structure and ground state.", "The gap in r²SCAN is typically 20 to 30% too narrow, by our tests."], "caution": "Some of these results are doubtful; see the notes after them.", "values": {"host_band_gap_eV": 3.3, "stable_charges": [1, 0, -1, -2], "transition_levels": [{"charges": "+1/0", "above_valence_band_eV": 1.29, "below_conduction_band_eV": 2.01}, {"charges": "0/-1", "above_valence_band_eV": 2.63, "below_conduction_band_eV": 0.67}, {"charges": "-1/-2", "above_valence_band_eV": 2.89, "below_conduction_band_eV": 0.42}], "formation_energy_with_fermi_level_at_valence_band_top_eV": {"+1": 0.78, "0": 2.07, "-1": 4.7, "-2": 7.59}, "formation_energy_with_fermi_level_in_mid_gap_eV": 2.07, "growth_for_these_energies": {"favours_the_defect": "most", "chemical_potentials_from_elements_at_0_K_eV": {"O": -1.1}, "in_equilibrium_with": ["O₂ gas at 1000 K and 1 bar"]}, "opposite_growth": {"chemical_potentials_from_elements_at_0_K_eV": {"O": -1.35}, "in_equilibrium_with": ["solid Li₂O from the Materials Project", "solid Tl₂O from the Materials Project"], "adds_to_formation_energy_eV": 0.25}, "unpaired_electrons": {"+1": 1, "0": 0, "-1": 1, "-2": 0}, "capture_of_a_carrier": {"charge_before": 1, "captures": "electron", "zero_phonon_line_eV": 2.01, "relaxation_energy_eV": null, "mean_phonon_energy_meV": null, "huang_rhys_factor": null, "classical_barrier_to_nonradiative_capture_eV": null, "emission_peak_if_radiative_eV": null, "emission_width_at_300_K_eV": null}}, "structure": {"origin_choice": 2, "cell": {"a": 13.197, "c": 4.707}, "sites": [["Li", "2a", 0.75, 0.25, 0.75], ["Li", "2b", 0.75, 0.25, 0.25], ["Li", "4d", 0.25, 0.25, 0.1543], ["Li", "8f", -0.0113, 0.0113, 0.25], ["Li", "8f", 0.1204, 0.8796, 0.25], ["Li", "16h", 0.11, 0.1413, 0.6849], ["Tl", "8g", 0.25, 0.5231, 0.7113], ["O", "8g", 0.25, 0.1338, 0.9117], ["O", "8g", 0.25, 0.6359, 0.0238], ["O", "16h", 0.0101, 0.1143, 0.9699]], "relaxed_in": "r²SCAN", "starting_structure": "a measured one from the Crystallography Open Database"}, "ground_state": {"method": "r²SCAN", "program": "our DFT code", "energy_above_hull_meV_per_atom": 0, "magnetic_order": "none"}, "notes_on_the_results": {"notes": ["Aligned by the mean electrostatic potential, HSE06's valence-band top lies 0.77 eV below r²SCAN's, and its conduction-band bottom 0.30 eV above r²SCAN's, whose gap is 2.24 eV with the supercell's settings. These values leave out spin–orbit coupling, which hardly changes the ground state's gap. Unless it is said below, a deep level stays put while those edges move, so its depth changes by that edge's shift.", "The formation energies and levels are from single points in our DFT code with r²SCAN, at the same k-point, on the structures that VASP relaxed: the perfect cell's and the defect's at charges of +2, +1, 0, −1 and −2, and also as the trapped hole distorts it. The elements' energies are our DFT code's too, as the chemical potentials are. The structures, the spins, the orbitals that decide which states count and the relaxation that follows a capture are VASP's. So are r²SCAN's own gap and band edges above.", "At a charge of −2, it has 3 Li at 1.83 to 2.08 Å and 2 Tl at 2.14 to 2.30 Å, and one O atom has moved 1.3 Å away from it. At a charge of −1, with one unpaired electron and 77% of the atoms' spin on two O, it has 3 Li at 1.85 to 2.02 Å, 1 O at 2.17 Å and 2 Tl at 2.23 to 2.36 Å, and one O atom has moved 1.2 Å away from it. At a charge of 0, it has 1 O at 1.55 Å and 1 Li at 1.89 Å, and one O atom has moved 0.8 Å away from it. At a charge of +1, with one unpaired electron and 84% of the atoms' spin on two O, it has 1 O at 1.37 Å, and one O atom has moved 0.7 Å away from it.", "From its element at 0 K, whatever else that would form, it costs 1.10 eV less.", "At a charge of +1 the defect can capture an electron from the conduction-band bottom, which frees 2.01 eV. The energy that the atoms then give to phonons is uncertain, since before they move the captured carrier may lie partly in a band, so it isn't given, and nor is what follows from it. Any error in HSE06's gap passes into these energies.", "These numbers aren't settled, and are only for information. With the Fermi level at the valence-band top, the formation energy came out at 2.48 eV at a charge of +2."]}, "run_times": {"this_property": ["Our DFT code, HSE06 single point with band energies (80 atoms, 12 k-points, bands at 2 k-points): 6.7 min on 32 vCPUs (Intel Xeon).", "Our DFT code, r²SCAN single point with band energies (80 atoms, 32 k-points, bands at 4 k-points): 31 s on 16 vCPUs (Intel Xeon).", "Our DFT code, r²SCAN DFPT Γ-point phonons, permittivity and Born charges with their ground state (80 atoms, 16 k-points, further k-points of its own for the field's response): 6.9 min on 16 vCPUs (Intel Xeon).", "pydefect, finite-size charge corrections, 27 runs: 2 to 19 s each on 4 vCPUs, summing to 2.8 min.", "Our DFT code, r²SCAN single point, 7 runs (1 k-point): from 62 s to 1.9 min (both of those: 161 atoms, charged cell) on 4 vCPUs (Intel Xeon), summing to 10 min.", "Our DFT code, r²SCAN single point with band energies (80 atoms, 32 k-points, bands at 12 k-points): 81 s on 4 vCPUs (Intel Xeon).", "Its runs, timed or not, include those on the perfect crystal, and any on an element, but not those behind its hull of competing phases."]}}